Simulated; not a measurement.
{"conductor": "Co (hcp)", "space_group": "P6_3/mmc (194)", "shape": "a free-standing wire along [0001]", "atoms_in_the_bare_cut's_repeat": "Co6", "nominal_diameter_nm_at_PBEsol's_lattice": 0.45, "series": ["The wires of Co (hcp) along [0001]"], "about": "The ballistic conductance counts the channels that are open along the current, with the atoms at rest. It's the most that this perfect periodic structure could pass, with ideal contacts, and isn't a resistivity: a real line conducts far less once it's longer than a mean free path, and roughness can scatter its surface's states most.", "method": "Plane-wave PAW DFT in VASP, in PBEsol, r²SCAN and RPBE, at 450 eV, with the datasets Co, about 11 Å of vacuum and no dipole correction. The structure is PBEsol's, and in r²SCAN and RPBE it's scaled evenly to that method's own bulk volume, without being relaxed again. The self-consistent run, which gives the work function, has a Gaussian smearing of 0.06 eV, and k-points that span 60 Å or more. In its fixed potential we took the bands and their slopes at 72 k-points in PBEsol, on a mesh that is 5 times as fine near the Fermi level. Our own script then continued each level linearly across its cell of that mesh, found the chemical potential at 300 K, and averaged the number of open channels over the electrons' energies. The bulk's values are calculated likewise, along the same direction. The nominal diameter and cross-section are those of a cylinder that holds the conductor's atoms at the bulk's mean volume for an atom. The excess energy is at 0 K, over as much of the bulk crystal as its atoms make. 1 fΩ m² is 10⁻¹⁵ Ω m², and one quantum is 77.5 µS.", "structure_found_by": "Of the round cuts of about this diameter through the crystal, we took the one that breaks the fewest bonds for its girth, by a count of bonds and not by DFT. It keeps PBEsol's bulk lattice along its axis, in the shortest repeat. PBEsol relaxed all its atoms, both as cut and from a shaken start with no symmetry. The shaken one ended no lower, to within 4 meV, so PBEsol then relaxed the other. Longer repeats and other packings weren't searched, so it needn't be the lowest form, and a real wire might reconstruct or break up. PBEsol's relaxation has 0.1 eV of smearing, and k-points that span 40 Å or more. With those it also tried a start with parallel moments and one with mixed signs. As in the bulk, it was relaxed with moments, and the lowest state was kept. The other methods start from its moments. Each method's final run also started from larger moments, whose state is taken, with no further relaxation, if it's over 3 meV lower. PBEsol was also searched again with its final run's settings, from parallel and mixed moments, and the lowest settled state is taken if it's over 3 meV lower, in that method alone and with no further relaxation. Another magnetic order may be lower still.", "tests": "Our sums gave free electrons' exact conductance within 1% in one, two and three dimensions, but they can miscount at a node or a small gap, usually upwards, unless the mesh there is very fine. Several metals' bulk conductances are within about 1% of those that a second code, our DFT code, gave by another method, and CoSi's and CuAl2's within 3%. A finer mesh moved most tested bulks' by at most about 1%. In six wires, of Cu, Ru, Mo, NiAl, CoSi and NbAs, a cutoff of 600 eV, 5 Å more vacuum or denser k-points in the self-consistent run moved r²SCAN's conductance by at most 1.3%, its excess energy by 0.2% and its work function by 0.09 eV (2%). Two other settings matter more. ", "lab_check": "The conductance hasn't been checked against measurements. The work functions missed our check, on 24 clean faces of ten elements, in films of 1.5 nm or more, against Derry, Kern and Worth's recommended values (as arXiv:1902.07811 quotes them). On average r²SCAN's were 0.28 eV (5.9%) off, PBEsol's 0.20 eV (4.2%) and RPBE's 0.41 eV (8.7%), mostly too low, where our mark was 5%. Their changes between faces were 38 to 43% off, against a mark of 35%, though about 89% had the right sign.", "doubts": ["Some of these results are doubtful; see the notes after them."], "results": {"PBEsol": {"ballistic_conductance_along": {"[0001]": {"in_quanta_of_2e2_over_h": 4.74, "per_area_of_the_cross_section_per_fOhm_m2": 2.35, "the_bulk's_per_fOhm_m2": 1.39, "over_the_bulk's": 1.69, "quanta_with_the_chemical_potential_shifted_by_eV": {"-0.2": 3.07, "-0.1": 3.51, "+0.1": 4.71, "+0.2": 4.27}, "percent_in_the_up_spin": 32, "conductivity_over_the_bulk's_if_all_states_had_one_lifetime": 1.8}}, "density_of_states_at_the_chemical_potential_per_eV_and_atom_of_the_conductor": 2.64, "the_bulk's_density_of_states": 0.832, "work_function_eV": 4.25, "excess_energy_eV_per_atom": 1.767, "excess_energy_per_nominal_surface_J_m2": 3.06, "moments_in_the_atoms'_spheres_muB": {"least": 1.94, "most": 1.94, "sum": 11.64}}, "r²SCAN": {"lengths_scaled_by": 1.0093, "ballistic_conductance_along": {"[0001]": {"in_quanta_of_2e2_over_h": 3.02, "per_area_of_the_cross_section_per_fOhm_m2": 1.47, "the_bulk's_per_fOhm_m2": 1.37, "over_the_bulk's": 1.08, "quanta_with_the_chemical_potential_shifted_by_eV": {"-0.2": 3.22, "-0.1": 3.0, "+0.1": 3.74, "+0.2": 5.05}, "percent_in_the_up_spin": 50, "conductivity_over_the_bulk's_if_all_states_had_one_lifetime": 1.69}}, "density_of_states_at_the_chemical_potential_per_eV_and_atom_of_the_conductor": 0.405, "the_bulk's_density_of_states": 0.786, "work_function_eV": 4.21, "excess_energy_eV_per_atom": 1.578, "excess_energy_per_nominal_surface_J_m2": 2.68, "moments_in_the_atoms'_spheres_muB": {"least": 2.09, "most": 2.09, "sum": 12.54}}, "RPBE": {"lengths_scaled_by": 1.0247, "ballistic_conductance_along": {"[0001]": {"in_quanta_of_2e2_over_h": 4.13, "per_area_of_the_cross_section_per_fOhm_m2": 1.95, "the_bulk's_per_fOhm_m2": 1.34, "over_the_bulk's": 1.46, "quanta_with_the_chemical_potential_shifted_by_eV": {"-0.2": 3.1, "-0.1": 3.49, "+0.1": 4.95, "+0.2": 5.0}, "percent_in_the_up_spin": 36, "conductivity_over_the_bulk's_if_all_states_had_one_lifetime": 1.73}}, "density_of_states_at_the_chemical_potential_per_eV_and_atom_of_the_conductor": 2.4, "the_bulk's_density_of_states": 0.903, "work_function_eV": 4.04, "excess_energy_eV_per_atom": 1.372, "excess_energy_per_nominal_surface_J_m2": 2.26, "moments_in_the_atoms'_spheres_muB": {"least": 2.01, "most": 2.01, "sum": 12.06}}}, "agreement_on_the_conductance_per_area": {"[0001]": {"range_across_methods_as_percent_of_their_mean": 46, "it_is": "above the bulk's in every method"}}, "inside_the_wire": {"about": "In PBEsol. The shares of the conductance along [0001] weigh each state by its projections on the atoms' spheres, which favour d orbitals.", "a_bond_joins_atoms_of_the_ideal_cut_within_A": 2.92, "percent_of_the_bulk's_bonds_lost": 50, "mean_change_in_a_bond's_length_percent": -4.0, "widest_distance_across_between_nuclei_A": 2.6, "percent_of_atoms_that_lost_a_bond": 100, "percent_of_the_conductance_on_those": 100}, "structure_in_PBEsol": {"repeat_A": [[3.9624, 0.0, 0.0]], "currents'_directions": {"[0001]": [1.0, 0.0, 0.0]}, "atoms_A": [["Co", 2.972, 2.311, 5.318], ["Co", 0.991, 3.45, 4.66], ["Co", 2.972, 4.589, 5.318], ["Co", 0.991, 4.589, 6.633], ["Co", 0.991, 2.311, 6.633], ["Co", 2.972, 3.45, 7.291]], "their_moments_muB": [1.96, 1.96, 1.96, 1.96, 1.96, 1.96]}, "notes_on_the_results": {"doubts": ["In r²SCAN a start from larger moments didn't settle or gave no result."]}, "run_times": ["PBEsol relaxation of a bulk crystal, in VASP, 2 runs (2 atoms): 19 to 57 s each on 16 vCPUs (AMD EPYC).", "PBEsol bands of a bulk crystal, in VASP (2 atoms): 169 s on 16 vCPUs (AMD EPYC).", "r²SCAN relaxation of a bulk crystal, in VASP, 2 runs (2 atoms): 47 to 175 s each on 16 vCPUs (AMD EPYC).", "r²SCAN bands of a bulk crystal, in VASP (2 atoms): 511 s on 16 vCPUs (AMD EPYC).", "RPBE relaxation of a bulk crystal, in VASP, 2 runs (2 atoms): 31 to 58 s each on 16 vCPUs (AMD EPYC).", "RPBE bands of a bulk crystal, in VASP (2 atoms): 154 s on 16 vCPUs (AMD EPYC).", "PBEsol relaxation of a wire, in VASP, 3 runs (6 atoms): 51 to 121 s each on 16 vCPUs (AMD EPYC).", "PBEsol single point of a wire, in VASP, 5 runs (6 atoms): 35 to 86 s each on 16 vCPUs (AMD EPYC, Intel Xeon).", "PBEsol bands of a wire, in VASP (6 atoms): 348 s on 16 vCPUs (AMD EPYC).", "PBEsol single point of a bulk crystal, in VASP (2 atoms): 43 s on 16 vCPUs (AMD EPYC).", "r²SCAN bands of a wire, in VASP (6 atoms): 543 s on 16 vCPUs (AMD EPYC).", "r²SCAN single point of a wire, in VASP (6 atoms): 868 s on 16 vCPUs (AMD EPYC).", "r²SCAN single point of a bulk crystal, in VASP (2 atoms): 73 s on 16 vCPUs (AMD EPYC).", "RPBE bands of a wire, in VASP (6 atoms): 334 s on 16 vCPUs (AMD EPYC).", "RPBE single point of a wire, in VASP (6 atoms): 95 s on 16 vCPUs (AMD EPYC).", "RPBE single point of a bulk crystal, in VASP (2 atoms): 38 s on 16 vCPUs (Intel Xeon)."]}